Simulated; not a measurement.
{"formula": "NaRuO2", "space_group": "C2/m", "property": "orbital make-up of the electronic states", "method": {"name": "r²SCAN, with Löwdin's projections of the states", "program": "our DFT code", "known_error": "In our tests on 61 crystals, our DFT code and VASP agreed within 0.05 eV on a centre and 1 point on a share nine times in ten, but another choice of orbitals often changes a share by 10 to 60% of itself, and typically moves a centre by 0.1 eV, or by 0.3 for an early metal's d and 0.7 for a metal's p."}, "notes": ["Our DFT code projects the states on free atoms' orbitals, made orthogonal by Löwdin's method, and our own script averages over energy, so counts and shares are approximate.", "A shell's centre is the mean energy of the middle 80% of its filled states, over all its element's atoms, and its marks are the means around their 10% and 90% points. Its count includes its share of the bonds, so a formally empty shell has one too.", "What a shell has below the lowest energy that is counted, as in the 2s bands of N, O and F, is left out, so its count can be short.", "Energies are from the Fermi level, and states are counted down to −12 eV. A shell may have gaps between its marks, so its centre is a mean and needn't be a level. Weight in a distant band can pull a mark far out, and the centre too.", "Densities of states are of both spins, and are converged to about 5%, except beside narrow peaks and in dips. Those at the Fermi level are averaged over about 0.1 eV, so beside a steep edge they take in its tail.", "The rest of the states lies in shells that aren't named, such as most elements' outer s, or in no orbital, as between the atoms. Most metals' empty p shells aren't projected on, so their neighbours' counts and shares take in part of that weight.", "The remaining notes are on the crystal's structure and ground state.", "Without a U, r²SCAN can turn an insulating oxide or halide with moments into a metal.", "r²SCAN can give a metal moments that are too large, or that the real one lacks, and can choose the wrong order."], "caution": "The crystal's structure or ground state is in some doubt; see the notes after the results.", "values": {"filled_shells": {"Ru 4d": {"electrons_per_atom": 6.4, "centre_eV": -2.69, "lower_mark_eV": -6.8, "upper_mark_eV": -0.4}, "O 2p": {"electrons_per_atom": 5.0, "centre_eV": -5.26, "lower_mark_eV": -7.0, "upper_mark_eV": -2.5}}, "states_at_the_fermi_level_per_eV_per_atom": 0.11, "mean_states_per_eV_per_atom_in_ranges_from_the_fermi_level": {"−1.5 to 0 eV": 0.67, "−0.3 to 0 eV": 0.57, "0 to 0.3 eV": 0.19, "0 to 1.5 eV": 0.17}, "shares_at_the_fermi_level_percent": {"Ru 4d": 82, "O 2p": 16, "the rest": 1}, "states_at_the_fermi_level_per_eV_per_atom_of_its_element": {"Ru 4d": 0.37, "O 2p": 0.037}}, "structure": {"cell": {"a": 5.548, "b": 2.983, "c": 5.48, "beta": 108.26}, "sites": [["Na", "2a", 0, 0, 0], ["Ru", "2d", 0, 0.5, 0.5], ["O", "4i", 0.2377, 0, 0.7048]], "relaxed_in": "r²SCAN", "starting_structure": "a measured one from the Crystallography Open Database"}, "ground_state": {"method": "r²SCAN", "program": "our DFT code", "energy_above_hull_meV_per_atom": 62, "magnetic_order": "ferromagnetic", "kind_of_order_is_decided_in_this_method": false}, "notes_on_the_results": {"notes": ["Within 1.5 eV of the Fermi level the density of states, per eV and atom and averaged over about 0.1 eV, is highest (1.52) at −0.65 eV. It stays above half of that from −1.08 to −0.53 eV. Unaveraged, it is under 0.002, as in a gap or a very light band, from about +0.98 to +1.53 eV.", "The remaining notes are on the crystal's structure and ground state.", "The crystal's relaxation began in space group R-3m with 4 atoms in the primitive cell, and didn't keep that symmetry.", "The magnetic order is undecided, since an order that lay near or below parallel spins in rougher runs has no final run on this structure.", "The ground state leaves out spin–orbit coupling, which is strong on Ru, and can change or remove the moments, and with them the order and any gap."]}, "run_times": {"this_property": ["Our DFT code, r²SCAN single point with density of states (16 atoms, 576 k-points, 3,174-point k-mesh for the density of states, spin-polarised): 3.8 min on 16 vCPUs (AMD EPYC)."]}}